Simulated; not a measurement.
{"formula": "Na2PbBr4", "space_group": "Cmmm", "property": "band gap under pressure", "method": {"name": "r²SCAN+rVV10, from cells of slightly less and more volume with the shape and atoms relaxed, at 0 K", "program": "dft", "known_error": "In our tests of r²SCAN on nine mostly stiff crystals without moments, the gap's dE/d ln V was on average 1.0 eV from the measured one and its dE/dP 7 meV per GPa, though a soft crystal's error per GPa can be many times that."}, "notes": ["The slopes leave out spin–orbit coupling, which can change them.", "The remaining notes are on the crystal's structure and ground state.", "Without spin–orbit coupling, the gap in r²SCAN+rVV10 of a halide of Tl or Pb is typically about 10% too narrow.", "With spin–orbit coupling a gap in r²SCAN+rVV10 is usually too narrow, so it needn't be nearer the real one than the gap without."], "caution": "Some of these results are doubtful; see the notes after them.", "structure": {"cell": {"a": 8.279, "b": 11.97, "c": 4.28}, "sites": [["Na", "4e", 0.25, 0.25, 0], ["Pb", "2c", 0.5, 0, 0.5], ["Br", "4g", 0.2423, 0, 0], ["Br", "4j", 0, 0.2482, 0.5]], "relaxed_in": "r²SCAN+rVV10", "starting_structure": "a calculated one, made by putting other elements into a structure from the Materials Project or the Crystallography Open Database and relaxing it with the learned potential PET-OMat"}, "values": {"gap_slope_with_pressure_meV_per_GPa": -20.0, "gap_slope_with_log_volume_eV": 0.33, "least_direct_gap_slope_with_log_volume_eV": 0.79, "hydrostatic_bulk_modulus_GPa": 16.5}, "ground_state": {"method": "r²SCAN+rVV10", "program": "dft", "energy_above_hull_meV_per_atom": 25, "band_gap_eV": 3.6, "band_gap_with_spin_orbit_eV": 3.06, "magnetic_order": "none"}, "notes_on_the_results": {"notes": ["With 2% less and more volume (steps of 0.02 in ln V), and the shape and atoms relaxed, the pressure changes by +0.35 and −0.31 GPa, which is a bulk modulus of 16.5 GPa. Each 1% of volume changes a by 0.39%, b by 0.36% and c by 0.25%.", "The r²SCAN+rVV10 gap changes by −8 meV when squeezed and by +5 meV when stretched, so dE/d ln V is 0.33 eV and dE/dP is −20.0 meV per GPa.", "The least direct gap changes by −17 meV when squeezed and by +15 meV when stretched, so its dE/d ln V is 0.79 eV and its dE/dP is −48.0 meV per GPa.", "A slope of under 1 eV in the volume is within the method's error, so even its sign is unsure."]}, "run_times": {"this_property": ["r²SCAN+rVV10 relaxation in a fixed cell, 8 runs (7 atoms, 225 k-points): from 6 s (2 steps) to 15 s (4 steps) on 16 vCPUs, summing to 71 s.", "r²SCAN+rVV10 single point with band energies, 3 runs (7 atoms, 54 k-points, bands at 40 k-points): 8 to 9 s each on 4 vCPUs (Intel Xeon), summing to 26 s.", "Together these used 21 vCPU-minutes."]}}